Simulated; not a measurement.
{"series": "Ions by the loss of O from TaO(OMe)ₙ, in the gas", "what_changes": "the number of OMe ligands, n", "about": "These values are gathered from the members' own records, and the series may have further members that aren't given here. A pair of members is compared in the methods that have both. The methods disagree on it if two put it in opposite orders, each by more than any stated margin, and it's otherwise too close to tell if one is within that margin. Signs are counted likewise. A percentage is null where the mean size is within the margin. Agreement between methods doesn't show that they're right.", "quantities": [{"quantity": "the threshold at 0 K of dissociative attachment, with the electron on what is lost, in eV", "methods_and_checks": ["A threshold is the least energy that an electron has to bring for the parts at rest, with no barrier or resonance calculated, and a negative one means that the step gives out energy. Single points in PySCF, in a triple-zeta basis with diffuse functions (quadruple zeta for CCSD(T)), on ωB97X-D3(BJ) structures, with a shared spin–orbit shift and, unless the value is vertical, zero-point energy. A member may never have been made. Each ion has the lowest form that any start reached. Other isomers weren't searched for, and may lie lower. Thresholds of attachment aren't checked against measurements."], "members": [{"member": "e⁻ + TaO → Ta + O⁻", "note": "ωB97M-V is 0.38 eV from CCSD(T) for this value, so the main value is unsure. The spin–orbit shift, which is only rough for a transition metal's ions, is 0.18 eV for this value. Its own record has more doubts.", "ωB97M-V": 6.21, "PBE0-D3(BJ)": 6.39, "r²SCAN-D4": 6.66, "B2GP-PLYP-D3(BJ)": 6.68, "CCSD(T)": 6.59}, {"member": "e⁻ + TaO(OMe) → Ta(OMe) + O⁻", "note": "In ωB97M-V, TaO(OMe) is a mixture of spins (⟨S²⟩ is 0.18, against 0.00 for a pure singlet), and no energy is corrected for that. In the reference determinant of CCSD(T), Ta(OMe) is a mixture of spins (⟨S²⟩ is 2.18, against 2.00 for a pure triplet), which makes CCSD(T) and B2GP-PLYP-D3(BJ) less sure.", "ωB97M-V": 6.53, "PBE0-D3(BJ)": 6.71, "r²SCAN-D4": 7.01, "B2GP-PLYP-D3(BJ)": 6.94, "CCSD(T)": 6.8}, {"member": "e⁻ + TaO(OMe)2 → Ta(OMe)2 + O⁻", "note": "The methods disagree on the spin of Ta(OMe)2: the quartet is lower in PBE0-D3(BJ), by up to 0.07 eV. The relaxed Ta(OMe)2 is taken as the doublet in every method.", "ωB97M-V": 6.06, "PBE0-D3(BJ)": 6.37, "r²SCAN-D4": 6.45, "B2GP-PLYP-D3(BJ)": 6.42, "CCSD(T)": 6.3}, {"member": "e⁻ + TaO(OMe)3 → Ta(OMe)3 + O⁻", "ωB97M-V": 6.29, "PBE0-D3(BJ)": 6.46, "r²SCAN-D4": 6.68, "B2GP-PLYP-D3(BJ)": 6.6}], "agreement": {"margin": 0.05, "all methods": {"on_each_member's_sign": {"agree": 4, "disagree": 0}, "on_each_pair's_order": {"agree": 4, "disagree": 1, "too_close_to_tell": 1}}, "PBE0-D3(BJ) against ωB97M-V": {"on_each_member's_sign": {"agree": 4, "disagree": 0}, "on_each_pair's_order": {"agree": 5, "disagree": 0, "too_close_to_tell": 1}, "mean_difference": 0.21, "mean_absolute_difference_as_percent_of_the_mean_size": 3.3, "mean_absolute_difference_in_changes_between_members_as_percent_of_their_mean_size": 28.2}, "r²SCAN-D4 against ωB97M-V": {"on_each_member's_sign": {"agree": 4, "disagree": 0}, "on_each_pair's_order": {"agree": 5, "disagree": 0, "too_close_to_tell": 1}, "mean_difference": 0.427, "mean_absolute_difference_as_percent_of_the_mean_size": 6.8, "mean_absolute_difference_in_changes_between_members_as_percent_of_their_mean_size": 22.1}, "B2GP-PLYP-D3(BJ) against ωB97M-V": {"on_each_member's_sign": {"agree": 4, "disagree": 0}, "on_each_pair's_order": {"agree": 5, "disagree": 1}, "mean_difference": 0.387, "mean_absolute_difference_as_percent_of_the_mean_size": 6.2, "mean_absolute_difference_in_changes_between_members_as_percent_of_their_mean_size": 35.6}, "CCSD(T) against ωB97M-V": {"on_each_member's_sign": {"agree": 3, "disagree": 0}, "on_each_pair's_order": {"agree": 3, "disagree": 0}, "mean_difference": 0.297, "mean_absolute_difference_as_percent_of_the_mean_size": 4.7, "mean_absolute_difference_in_changes_between_members_as_percent_of_their_mean_size": 29.8}}}, {"quantity": "the threshold at 0 K of dissociative ionisation, in eV", "methods_and_checks": ["A threshold is the least energy that an electron has to bring for the parts at rest, with no barrier or resonance calculated, and a negative one means that the step gives out energy. Single points in PySCF, in a triple-zeta basis with diffuse functions (quadruple zeta for CCSD(T)), on ωB97X-D3(BJ) structures, with a shared spin–orbit shift and, unless the value is vertical, zero-point energy. A member may never have been made. Each ion has the lowest form that any start reached. Other isomers weren't searched for, and may lie lower. The check that follows covers only the members that are marked as within it. On 16 measured thresholds of dissociative ionisation (of halomethanes, three hydrides and three carbonyls), ωB97M-V is off by a mean of 0.25 eV (2.1%), which passes the limit of 3% that was set beforehand, as do its trends."], "members": [{"member": "e⁻ + TaO → Ta⁺ + O + 2 e⁻", "note": "CCSD(T) is unsure, since its triples move it by 0.81 eV for this value. One determinant may give only part of the spin–orbit lowering of the free Ta⁺, so thresholds that produce it may be too high.", "ωB97M-V": 15.39, "PBE0-D3(BJ)": 15.16, "r²SCAN-D4": 15.4, "B2GP-PLYP-D3(BJ)": 15.67, "CCSD(T)": 15.62}, {"member": "e⁻ + TaO(OMe) → Ta(OMe)⁺ + O + 2 e⁻", "note": "CCSD(T) is unsure, since its triples move it by 0.66 eV for this value. In ωB97M-V, TaO(OMe) is a mixture of spins (⟨S²⟩ is 0.18, against 0.00 for a pure singlet), and no energy is corrected for that. Its own record has more doubts.", "ωB97M-V": 14.65, "PBE0-D3(BJ)": 14.42, "r²SCAN-D4": 14.72, "B2GP-PLYP-D3(BJ)": 14.76, "CCSD(T)": 14.84}, {"member": "e⁻ + TaO(OMe)2 → Ta(OMe)2⁺ + O + 2 e⁻", "note": "The methods disagree on the spin of Ta(OMe)2⁺: the singlet is lower in ωB97M-V, by up to 0.07 eV. The relaxed Ta(OMe)2⁺ is taken as the triplet in every method.", "ωB97M-V": 14.24, "PBE0-D3(BJ)": 14.13, "r²SCAN-D4": 14.38, "B2GP-PLYP-D3(BJ)": 14.35, "CCSD(T)": 14.36}, {"member": "e⁻ + TaO(OMe)3 → Ta(OMe)3⁺ + O + 2 e⁻", "ωB97M-V": 13.56, "PBE0-D3(BJ)": 13.44, "r²SCAN-D4": 13.67, "B2GP-PLYP-D3(BJ)": 13.64}], "agreement": {"margin": 0.05, "all methods": {"on_each_member's_sign": {"agree": 4, "disagree": 0}, "on_each_pair's_order": {"agree": 6, "disagree": 0}}, "PBE0-D3(BJ) against ωB97M-V": {"on_each_member's_sign": {"agree": 4, "disagree": 0}, "on_each_pair's_order": {"agree": 6, "disagree": 0}, "mean_difference": -0.173, "mean_absolute_difference_as_percent_of_the_mean_size": 1.2, "mean_absolute_difference_in_changes_between_members_as_percent_of_their_mean_size": 8.0}, "r²SCAN-D4 against ωB97M-V": {"on_each_member's_sign": {"agree": 4, "disagree": 0}, "on_each_pair's_order": {"agree": 6, "disagree": 0}, "mean_difference": 0.0825, "mean_absolute_difference_as_percent_of_the_mean_size": 0.6, "mean_absolute_difference_in_changes_between_members_as_percent_of_their_mean_size": 7.3}, "B2GP-PLYP-D3(BJ) against ωB97M-V": {"on_each_member's_sign": {"agree": 4, "disagree": 0}, "on_each_pair's_order": {"agree": 6, "disagree": 0}, "mean_difference": 0.145, "mean_absolute_difference_as_percent_of_the_mean_size": 1.0, "mean_absolute_difference_in_changes_between_members_as_percent_of_their_mean_size": 10.2}, "CCSD(T) against ωB97M-V": {"on_each_member's_sign": {"agree": 3, "disagree": 0}, "on_each_pair's_order": {"agree": 3, "disagree": 0}, "mean_difference": 0.18, "mean_absolute_difference_as_percent_of_the_mean_size": 1.2, "mean_absolute_difference_in_changes_between_members_as_percent_of_their_mean_size": 9.6}}}, {"quantity": "the threshold at 0 K of dissociative attachment, with the electron on what remains, in eV", "methods_and_checks": ["A threshold is the least energy that an electron has to bring for the parts at rest, with no barrier or resonance calculated, and a negative one means that the step gives out energy. Single points in PySCF, in a triple-zeta basis with diffuse functions (quadruple zeta for CCSD(T)), on ωB97X-D3(BJ) structures, with a shared spin–orbit shift and, unless the value is vertical, zero-point energy. A member may never have been made. Each ion has the lowest form that any start reached. Other isomers weren't searched for, and may lie lower. Thresholds of attachment aren't checked against measurements."], "members": [{"member": "e⁻ + TaO → Ta⁻ + O", "note": "The spin–orbit shift, which is only rough for a transition metal's ions, is 0.13 eV for this value. One determinant may give only part of the spin–orbit lowering of the free Ta⁻, so thresholds that produce it may be too high.", "ωB97M-V": 7.9, "PBE0-D3(BJ)": 7.62, "r²SCAN-D4": 7.93, "B2GP-PLYP-D3(BJ)": 8.26, "CCSD(T)": 8.01}, {"member": "e⁻ + TaO(OMe) → Ta(OMe)⁻ + O", "note": "In ωB97M-V, TaO(OMe) is a mixture of spins (⟨S²⟩ is 0.18, against 0.00 for a pure singlet), and no energy is corrected for that.", "ωB97M-V": 7.71, "PBE0-D3(BJ)": 7.65, "r²SCAN-D4": 7.96, "B2GP-PLYP-D3(BJ)": 8.05, "CCSD(T)": 7.87}, {"member": "e⁻ + TaO(OMe)2 → Ta(OMe)2⁻ + O", "note": "The methods disagree on the spin of Ta(OMe)2⁻: the singlet is lower in r²SCAN-D4, by up to 0.06 eV. The relaxed Ta(OMe)2⁻ is taken as the triplet in every method. In the reference determinant of B2GP-PLYP-D3(BJ), Ta(OMe)2⁻ is a mixture of spins (⟨S²⟩ is 2.19, against 2.00 for a pure triplet), which makes B2GP-PLYP-D3(BJ) less sure.", "ωB97M-V": 7.24, "PBE0-D3(BJ)": 7.32, "r²SCAN-D4": 7.74, "B2GP-PLYP-D3(BJ)": 7.57, "CCSD(T)": 7.33}, {"member": "e⁻ + TaO(OMe)3 → Ta(OMe)3⁻ + O", "note": "In the reference determinant of B2GP-PLYP-D3(BJ), Ta(OMe)3⁻ is a mixture of spins (⟨S²⟩ is 1.07, against 0.75 for a pure doublet), which makes B2GP-PLYP-D3(BJ) less sure.", "ωB97M-V": 8.19, "PBE0-D3(BJ)": 8.16, "r²SCAN-D4": 8.43, "B2GP-PLYP-D3(BJ)": 8.53}], "agreement": {"margin": 0.05, "all methods": {"on_each_member's_sign": {"agree": 4, "disagree": 0}, "on_each_pair's_order": {"agree": 5, "disagree": 0, "too_close_to_tell": 1}}, "PBE0-D3(BJ) against ωB97M-V": {"on_each_member's_sign": {"agree": 4, "disagree": 0}, "on_each_pair's_order": {"agree": 5, "disagree": 0, "too_close_to_tell": 1}, "mean_difference": -0.0725, "mean_absolute_difference_as_percent_of_the_mean_size": 1.4, "mean_absolute_difference_in_changes_between_members_as_percent_of_their_mean_size": 36.5}, "r²SCAN-D4 against ωB97M-V": {"on_each_member's_sign": {"agree": 4, "disagree": 0}, "on_each_pair's_order": {"agree": 5, "disagree": 0, "too_close_to_tell": 1}, "mean_difference": 0.255, "mean_absolute_difference_as_percent_of_the_mean_size": 3.3, "mean_absolute_difference_in_changes_between_members_as_percent_of_their_mean_size": 46.7}, "B2GP-PLYP-D3(BJ) against ωB97M-V": {"on_each_member's_sign": {"agree": 4, "disagree": 0}, "on_each_pair's_order": {"agree": 6, "disagree": 0}, "mean_difference": 0.343, "mean_absolute_difference_as_percent_of_the_mean_size": 4.4, "mean_absolute_difference_in_changes_between_members_as_percent_of_their_mean_size": 3.0}, "CCSD(T) against ωB97M-V": {"on_each_member's_sign": {"agree": 3, "disagree": 0}, "on_each_pair's_order": {"agree": 3, "disagree": 0}, "mean_difference": 0.12, "mean_absolute_difference_as_percent_of_the_mean_size": 1.6, "mean_absolute_difference_in_changes_between_members_as_percent_of_their_mean_size": 10.6}}}]}